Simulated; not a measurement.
{"title": "Electromigration barriers: the Si adatom on TiSi2(010)", "crystal": {"formula": "TiSi2", "structure": "C49", "space group": "Cmcm (63)", "r²SCAN conventional cell's edges in Å, and its angles": [3.527, 13.514, 3.565, 90.0, 90.0, 90.0]}, "face": "An ideal cut, bare and relaxed, with no search for a reconstruction or segregation. It has Si outermost. Of this plane's 5 ideal cuts it's the lowest in r²SCAN, at the exact composition. Those cuts are all between whole layers. A face with only part of its top layer wasn't among them, and can be lower.", "method": "Plane-wave PAW DFT, in a periodic slab of 80 atoms, 9.4 Å thick, with its lowest layers held, about 15 Å of vacuum and a dipole correction, at the perfect crystal's lattice at 0 K, with no spin–orbit coupling or zero-point energy. The learned potential PET-MAD proposed the starting structures, and gives none of the values. Structures and vibrations are r²SCAN's, without spin, with 0.25 eV of Gaussian smearing and k-points about 0.22 Å⁻¹ apart. Energies are single points on an interpolated mesh that is twice as fine, extrapolated from 0.15 eV of smearing to none, each with a search for lower electronic and magnetic states at 0.31 Å⁻¹. PBEsol and RPBE take those structures, scaled to their own volumes of the crystal. The smooth cutoff's middle is 360 eV in r²SCAN and 360 eV in the others.", "lab_check": "This method missed its lab check. The main method differed from 11 measured barriers of a metal's own adatom, on faces of Al, Cu, Ir, Rh and W, by 22% on average (9 too high), and gave no value for 1 more. Our limit for passing is 20%. Vacancies, formation energies and compounds' faces are unchecked.", "our_tests": "In r²SCAN, on pure metals, larger slabs moved 47 defects' easiest barriers on average by 5% of their mean size (0.29 eV at most, and 8 by over 10%), their formation energies by 10% (0.22 eV, and 22), and 39 activation energies by 4% (0.28 eV, and 7). Denser k-points moved barriers and activation energies by under 1% on average, and δD's prefactor by up to twofold. Compounds' faces weren't tested so. A search can miss a lower form or route. ", "about": "As this defect travels it carries 1 Si atom with it. A migration barrier is the highest saddle of the lowest route found on which the defect advances without end, over the lowest form that has the same atoms, which needn't lie on that route. How much it carries depends on its number too, so the activation energy adds its formation energy, with atoms taken from or given to the bulk. That is an effective energy at 300 °C, with the chemical potentials that the bulk's single defects set at the exact composition. δD is its number per area in equilibrium, with its vibrations' entropy, times its diffusion coefficient and an atom's volume, on a terrace with no steps or thermal expansion. Neither δD nor the activation energy is given where it forms for under 0.15 eV in this slab, since a face with so cheap a defect wouldn't stay as it was cut. Rates are from classical harmonic transition-state theory, with the forms in equilibrium with each other, and are poor for barriers under about 0.15 eV. All methods use r²SCAN's vibrations of all the free atoms, in which any mode under 1.0 THz counts as that, but for a saddle's unstable one. Diffusion is that of a walk on the listed hops. A hop with no prefactor of its own takes that of r²SCAN's limiting one, and a form with no vibrations of its own takes the entropy of r²SCAN's lowest. The walk's count of parallel paths can be threefold off. The temperatures stand for a working chip, an accelerated test and the hottest step in making its wiring, at zero pressure. The current's force isn't calculated here. Lengths are in Å, volumes in Å³, charges in e and moments in μB. Bader charges are rough, and are left out where the program found their basins unstable.", "search": {"about": "The potential tried the extra atom's hops, alone and in exchange with a neighbour. The defect could have at most two further misplaced atoms or empty sites, within about 5 Å, and no deeper than 1.6 Å. It sought no saddle over 7 eV. r²SCAN screened the likely hops by single points, and refined the lowest routes by climbing-image elastic bands.", "on the potential": {"forms": 7, "elastic bands": 133}, "in r²SCAN": {"single points": 18, "relaxations": 4, "elastic bands": 3}}, "supercell": [[7.0539, -7.1303, 0.0], [7.0539, 7.1303, 0.0], [0.0, 0.0, 24.0]], "top layers of the clean face, in r²SCAN": {"Si": {"mean Bader charge": -0.21}}, "forms, with energies over each method's lowest": [{"form": 1, "energy, eV": {"r²SCAN": 0.0, "PBEsol": 0.0, "RPBE": 0.0}, "in r²SCAN": {"parts": [{"part": "Si adatom", "height over the top": 1.52, "straight beneath": "Si, 4.1 down", "neighbours": {"Si": "4 at 2.48"}, "Bader charge": 0.13}], "structure": {"elements, in order": "Si24Ti8Si33Ti16", "positions": [[7.0539, -4.4565, 6.5], [8.8173, -4.4565, 9.0863], [7.0539, -6.239, 9.0942], [3.5269, -0.8913, 6.5], [5.2904, -0.8913, 9.0863], [3.5269, -2.6739, 9.0942], [3.5269, 2.6739, 6.5], [5.2904, 2.6739, 9.0863], [3.5269, 0.8913, 9.0942], [10.5808, -0.8913, 6.5], [12.3443, -0.8913, 9.0863], [10.5808, -2.6739, 9.0942], [7.0539, -0.8913, 6.5], [8.8173, -0.8913, 9.0863], [7.0539, -2.6739, 9.0942], [7.0539, 2.6739, 6.5], [8.8173, 2.6739, 9.0863], [7.0539, 0.8913, 9.0942], [7.0539, 6.239, 6.5], [1.7635, -0.8913, 9.0863], [7.0539, 4.4565, 9.0942], [10.5808, 2.6739, 6.5], [5.2904, -4.4565, 9.0863], [10.5808, 0.8913, 9.0942], [1.7635, 0.8913, 7.1061], [5.2904, -2.6739, 7.1061], [5.2904, 0.8913, 7.1061], [5.2904, 4.4565, 7.1061], [8.8173, -2.6739, 7.1061], [8.8173, 0.8913, 7.1061], [8.8173, 4.4565, 7.1061], [12.3443, 0.8913, 7.1061], [1.7634, 0.8958, 11.7075], [8.8174, -4.4565, 13.3391], [6.9928, -4.4568, 15.7979], [1.7639, 0.8425, 15.8041], [5.2911, -2.6605, 11.712], [5.2904, -0.8913, 13.3689], [3.5413, -0.8994, 15.9249], [5.2793, -2.6624, 15.9674], [5.2897, 0.8779, 11.7119], [5.2986, 2.6739, 13.304], [3.5881, 2.6736, 15.798], [5.3018, 0.8795, 15.9673], [5.2897, 4.4699, 11.712], [12.3442, -0.8912, 13.369], [10.5946, -0.8829, 15.925], [5.3017, 4.4685, 15.9674], [8.8173, -2.6784, 11.7073], [8.8173, -0.8933, 13.3149], [7.0398, -0.8835, 15.9251], [8.8173, -2.625, 15.8038], [8.8173, 0.917, 11.742], [8.8173, 2.6739, 13.4414], [7.0544, 2.6743, 15.9315], [8.8172, 0.8869, 15.988], [8.8174, 4.4309, 11.7423], [1.7635, -0.8891, 13.3152], [7.0397, 6.2309, 15.9247], [8.8171, 4.4612, 15.9883], [12.345, 0.8779, 11.7121], [5.2821, -4.4565, 13.3039], [10.5799, 2.6737, 15.9315], [12.3325, 0.8796, 15.9677], [1.7635, 2.6741, 17.4711], [7.0535, -4.4565, 11.0781], [7.044, -6.2455, 13.8094], [3.5222, -0.8952, 11.0784], [3.5328, -2.6673, 13.833], [3.5273, 2.6739, 11.0782], [3.5368, 0.8848, 13.809], [10.5761, -0.8873, 11.0785], [10.5906, -2.6673, 13.8092], [7.0586, -0.8874, 11.0786], [7.0441, -2.6675, 13.8091], [7.0502, 2.6739, 11.0831], [7.0479, 0.8848, 13.8328], [7.0586, 6.2351, 11.0784], [7.0479, 4.4631, 13.8327], [10.5845, 2.6739, 11.083], [10.5866, 0.8847, 13.8326]]}}}, {"form": 2, "energy, eV": {"r²SCAN": 0.49, "PBEsol": 0.83, "RPBE": 0.54}, "in r²SCAN": {"parts": [{"part": "Si adatom", "height over the top": 1.07, "straight beneath": "Ti, 3.1 down", "neighbours": {"Si": "2 at 2.32, 1 at 2.36"}}], "dumbbell": "Si and Si share Si's site, 3.28 Å apart.", "other atoms far off any site, with that distance": [["Si", 1.96]]}}, {"form": 3, "energy, eV": {"r²SCAN": 0.56, "PBEsol": 0.59, "RPBE": 0.52}, "in r²SCAN": {"parts": [{"part": "Si adatom", "height over the top": 1.24, "straight beneath": "Ti, 3.2 down", "neighbours": {"Si": "4 at 2.38"}}]}}, {"form": 4, "energy, eV": {"r²SCAN": 0.59, "PBEsol": 1.03, "RPBE": 0.63}, "in r²SCAN": {"parts": [{"part": "Si vacancy", "site's depth under the top": 0.1}, {"part": "Si adatom", "height over the top": 1.14, "straight beneath": "Ti, 3.1 down", "neighbours": {"Si": "2 at 2.31, 1 at 2.33"}}, {"part": "Si adatom", "height over the top": 1.14, "straight beneath": "Ti, 3.1 down", "neighbours": {"Si": "2 at 2.31, 1 at 2.33"}}], "the parts' distances from each other": [2.16, 2.16, 3.58]}}], "hops, with energies likewise": [{"hop": 1, "from form": 2, "to form": 3, "moves": ["Si goes 1.77 Å, from off the sites to Si's site"], "saddle, eV": {"r²SCAN": 0.69, "PBEsol": 0.81, "RPBE": 0.68}, "r²SCAN Vineyard prefactor from form 1, THz": 0.6}, {"hop": 2, "from form": 3, "to form": 4, "moves": ["Si goes 1.98 Å, from Si's site to off the sites"], "saddle, eV": {"r²SCAN": 0.77, "PBEsol": 0.93, "RPBE": 0.77}, "r²SCAN Vineyard prefactor from form 1, THz": 0.62}], "directions": {"along [100]": {"the hops in one period of r²SCAN's route, each in some orientation and sense": [1, 1], "limiting hop": {"r²SCAN": 1, "PBEsol": 1, "RPBE": 1}, "migration barrier, eV": {"r²SCAN": 0.69, "PBEsol": 0.81, "RPBE": 0.68, "spread": "0.13 eV, or 18% of their mean size"}, "form 1 isn't on this route, whose barrier from its own lowest form is, in eV": {"r²SCAN": 0.2, "PBEsol": 0.22, "RPBE": 0.16}, "rates": {"r²SCAN unstable mode, i THz": 2.6, "r²SCAN Vineyard prefactor from form 1, in the fixed cell, THz": 0.6, "log10 of the passages over one such saddle each way, per second, over the number of defects in the lowest form": {"100 °C": {"r²SCAN": 2.5, "PBEsol": 0.8, "RPBE": 2.6, "spread": 1.8}, "300 °C": {"r²SCAN": 5.7, "PBEsol": 4.7, "RPBE": 5.8, "spread": 1.1}, "400 °C": {"r²SCAN": 6.6, "PBEsol": 5.7, "RPBE": 6.7, "spread": 1.0}}}, "log10 of the defect's own diffusion coefficient at 300 °C, in cm²/s": {"r²SCAN": -9.5, "PBEsol": -10.5, "RPBE": -9.4}, "limiting saddle, in r²SCAN": {"moving atoms": [{"element": "Si", "off the straight line": 0.15, "neighbours": {"Si": "2 at 2.28, 1 at 2.43, 1 at 2.90", "Ti": "1 at 2.86"}, "Bader charge": -0.1}], "structure": {"elements, in order": "Si24Ti8Si33Ti16", "positions": [[7.0539, -4.4565, 6.5], [8.8173, -4.4565, 9.0863], [7.0539, -6.239, 9.0942], [3.5269, -0.8913, 6.5], [5.2904, -0.8913, 9.0863], [3.5269, -2.6739, 9.0942], [3.5269, 2.6739, 6.5], [5.2904, 2.6739, 9.0863], [3.5269, 0.8913, 9.0942], [10.5808, -0.8913, 6.5], [12.3443, -0.8913, 9.0863], [10.5808, -2.6739, 9.0942], [7.0539, -0.8913, 6.5], [8.8173, -0.8913, 9.0863], [7.0539, -2.6739, 9.0942], [7.0539, 2.6739, 6.5], [8.8173, 2.6739, 9.0863], [7.0539, 0.8913, 9.0942], [7.0539, 6.239, 6.5], [1.7635, -0.8913, 9.0863], [7.0539, 4.4565, 9.0942], [10.5808, 2.6739, 6.5], [5.2904, -4.4565, 9.0863], [10.5808, 0.8913, 9.0942], [1.7635, 0.8913, 7.1061], [5.2904, -2.6739, 7.1061], [5.2904, 0.8913, 7.1061], [5.2904, 4.4565, 7.1061], [8.8173, -2.6739, 7.1061], [8.8173, 0.8913, 7.1061], [8.8173, 4.4565, 7.1061], [12.3443, 0.8913, 7.1061], [1.7541, 0.8913, 11.7507], [8.8125, -4.462, 13.3658], [7.0914, -4.2642, 15.8368], [5.29, -2.6702, 11.6951], [5.2899, -0.8898, 13.3145], [3.6094, -0.9953, 15.8278], [5.3136, -2.6883, 15.9586], [5.2835, 0.8913, 11.7041], [5.2898, 2.6724, 13.3145], [3.6094, 2.7779, 15.8279], [5.3591, 0.8913, 15.9343], [5.2899, 4.4529, 11.6952], [12.3438, -0.8925, 13.3163], [10.5609, -0.8841, 15.8894], [5.3137, 4.4709, 15.9583], [8.8183, -2.6698, 11.7216], [8.8165, -0.8848, 13.3444], [7.0527, -0.866, 15.918], [8.8343, -2.6164, 15.9013], [8.817, 0.8914, 11.7049], [8.8165, 2.6674, 13.3446], [7.0526, 2.6486, 15.9182], [8.8015, 0.8914, 15.995], [8.8183, 4.4525, 11.7217], [1.7586, -0.8857, 13.3659], [7.0914, 6.0466, 15.8364], [8.8343, 4.399, 15.901], [12.3583, 0.8913, 11.7181], [5.2898, -4.4552, 13.3162], [10.561, 2.6668, 15.8893], [12.1427, 0.8913, 15.914], [0.1602, 0.8908, 17.0832], [2.5192, 0.8913, 16.5141], [7.0592, -4.4606, 11.0918], [7.0068, -6.239, 13.9456], [3.5222, -0.8888, 11.0833], [3.5307, -2.6879, 13.8141], [3.5222, 2.6714, 11.0833], [3.5587, 0.8913, 13.8492], [10.5843, -0.8911, 11.0743], [10.5845, -2.6597, 13.8142], [7.0549, -0.8912, 11.0722], [7.0516, -2.6485, 13.7953], [7.0549, 2.6739, 11.0722], [7.0516, 0.8914, 13.7939], [7.0592, 6.2433, 11.0918], [7.0516, 4.431, 13.795], [10.5843, 2.6738, 11.0743], [10.5754, 0.8913, 13.7804]]}}}, "across [100]": {"the hops in one period of r²SCAN's route, each in some orientation and sense": [2, 2], "limiting hop": {"r²SCAN": 2, "PBEsol": 2, "RPBE": 2}, "migration barrier, eV": {"r²SCAN": 0.77, "PBEsol": 0.93, "RPBE": 0.77, "spread": "0.16 eV, or 19% of their mean size"}, "form 1 isn't on this route, whose barrier from its own lowest form is, in eV": {"r²SCAN": 0.2, "PBEsol": 0.34, "RPBE": 0.25}, "rates": {"r²SCAN unstable mode, i THz": 2.1, "r²SCAN Vineyard prefactor from form 1, in the fixed cell, THz": 0.62, "log10 of the passages over one such saddle each way, per second, over the number of defects in the lowest form": {"100 °C": {"r²SCAN": 1.5, "PBEsol": -0.7, "RPBE": 1.4, "spread": 2.2}, "300 °C": {"r²SCAN": 5.1, "PBEsol": 3.7, "RPBE": 5.0, "spread": 1.4}, "400 °C": {"r²SCAN": 6.1, "PBEsol": 4.9, "RPBE": 6.0, "spread": 1.2}}}, "log10 of the defect's own diffusion coefficient at 300 °C, in cm²/s": {"r²SCAN": -10.1, "PBEsol": -11.5, "RPBE": -10.2}, "limiting saddle, in r²SCAN": {"moving atoms": [{"element": "Si", "off the straight line": 0.24, "neighbours": {"Si": "2 at 2.28, 1 at 2.45, 1 at 2.92"}, "Bader charge": -0.04}], "structure": {"elements, in order": "Si24Ti8Si33Ti16", "positions": [[7.0539, -4.4565, 6.5], [8.8173, -4.4565, 9.0863], [7.0539, -6.239, 9.0942], [3.5269, -0.8913, 6.5], [5.2904, -0.8913, 9.0863], [3.5269, -2.6739, 9.0942], [3.5269, 2.6739, 6.5], [5.2904, 2.6739, 9.0863], [3.5269, 0.8913, 9.0942], [10.5808, -0.8913, 6.5], [12.3443, -0.8913, 9.0863], [10.5808, -2.6739, 9.0942], [7.0539, -0.8913, 6.5], [8.8173, -0.8913, 9.0863], [7.0539, -2.6739, 9.0942], [7.0539, 2.6739, 6.5], [8.8173, 2.6739, 9.0863], [7.0539, 0.8913, 9.0942], [7.0539, 6.239, 6.5], [1.7635, -0.8913, 9.0863], [7.0539, 4.4565, 9.0942], [10.5808, 2.6739, 6.5], [5.2904, -4.4565, 9.0863], [10.5808, 0.8913, 9.0942], [1.7635, 0.8913, 7.1061], [5.2904, -2.6739, 7.1061], [5.2904, 0.8913, 7.1061], [5.2904, 4.4565, 7.1061], [8.8173, -2.6739, 7.1061], [8.8173, 0.8913, 7.1061], [8.8173, 4.4565, 7.1061], [12.3443, 0.8913, 7.1061], [1.7467, 0.8838, 11.7366], [8.818, -4.4529, 13.316], [1.9729, 0.8545, 15.8575], [5.2912, -2.6656, 11.6928], [5.3006, -0.894, 13.3297], [3.6017, -0.9086, 15.8564], [5.3028, -2.6613, 15.9212], [5.2897, 0.8865, 11.6949], [5.2987, 2.673, 13.316], [3.5189, 2.6518, 15.9258], [5.3194, 0.8867, 15.9512], [5.3025, 4.462, 11.7275], [12.3694, -0.8861, 13.3796], [10.5061, -0.9086, 15.8565], [5.1836, 4.3772, 15.8688], [8.8166, -2.6655, 11.6928], [8.8072, -0.894, 13.3297], [7.0539, -0.8811, 15.9363], [8.805, -2.6613, 15.9212], [8.8181, 0.8865, 11.6949], [8.8091, 2.673, 13.316], [7.0539, 2.5913, 15.9041], [8.7884, 0.8867, 15.9512], [8.8053, 4.462, 11.7275], [1.7385, -0.8861, 13.3796], [7.0539, 5.4077, 16.6642], [8.9242, 4.3772, 15.8688], [12.3611, 0.8838, 11.7366], [5.2899, -4.4529, 13.316], [10.5889, 2.6517, 15.9258], [12.135, 0.8544, 15.8576], [7.0539, -6.4342, 17.0629], [7.0539, -4.2714, 15.9158], [7.0539, -4.4588, 11.0806], [7.0539, -6.1902, 13.9458], [3.5206, -0.8926, 11.0817], [3.5404, -2.6732, 13.8151], [3.527, 2.6748, 11.0844], [3.5522, 0.8864, 13.793], [10.5872, -0.8926, 11.0817], [10.5674, -2.6731, 13.8151], [7.0539, -0.8894, 11.0712], [7.0539, -2.6697, 13.7809], [7.0539, 2.6746, 11.0742], [7.0539, 0.8899, 13.7881], [7.0539, 6.2423, 11.0887], [7.0539, 4.4261, 13.8815], [10.5808, 2.6748, 11.0844], [10.5557, 0.8864, 13.793]]}}}}, "for reference, copper's adatom on (111), calculated alike": {"migration barrier, eV": {"r²SCAN": 0.05, "PBEsol": 0.05, "RPBE": 0.05}, "activation energy, with its formation, eV": {"r²SCAN": 0.94, "PBEsol": 0.99, "RPBE": 0.75}}, "doubts": ["Some of these results are doubtful; see the notes after them."], "notes_on_the_results": {"doubts": ["In r²SCAN the Si adatom on (010) forms for under 0.15 eV, so in equilibrium this face wouldn't stay as it was cut."]}, "run_times": ["r²SCAN relaxation of the crystal, and its stresses in each functional, in the DFT code (6 atoms): 96 s on 16 vCPUs (AMD EPYC).", "r²SCAN relaxation of the clean face in the DFT code (10 atoms): 14 s on 16 vCPUs (AMD EPYC).", "r²SCAN relaxation (80 atoms): 13 s on 16 vCPUs (Intel Xeon).", "r²SCAN single point, with a search for lower electronic states, in the DFT code (80 atoms): 18 s on one H100.", "PBEsol single point, with a search for lower electronic states, in the DFT code, 7 runs (80 to 81 atoms): 79 to 224 s each on 16 vCPUs (AMD EPYC 9755, Intel Xeon, Intel Xeon 6975P-C, Intel Xeon Platinum 8488C).", "RPBE single point, with a search for lower electronic states, in the DFT code, 7 runs (80 to 81 atoms): 82 to 230 s each on 16 vCPUs (AMD EPYC, AMD EPYC 9755, AMD EPYC 9R45, Intel Xeon 6975P-C).", "r²SCAN vibrations in the DFT code (80 atoms): 632 s on 16 vCPUs (Intel Xeon).", "search for forms and paths on a learned potential (81 atoms): 500 s on 16 vCPUs (Intel Xeon).", "r²SCAN single points on proposed structures in the DFT code, 3 runs (81 atoms): 15 to 22 s each on one H100.", "r²SCAN relaxation, 4 runs (81 atoms): 9 to 19 s each on one H100.", "r²SCAN climbing-image elastic band in the DFT code, 3 runs (81 atoms): 21 to 25 s each on one H100.", "r²SCAN single point, with a search for lower electronic states, in the DFT code, 6 runs (81 atoms): 235 to 816 s each on 16 vCPUs (AMD EPYC, Intel Xeon, Intel Xeon 6975P-C).", "r²SCAN vibrations, for some of the atoms, in the DFT code, 6 runs (81 atoms): 38 to 69 s each on one H100."]}